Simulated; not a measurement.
{"formula": "RhIrGaAl", "space_group": "F-43m", "property": "Mössbauer parameters", "of": {"nucleus": "193Ir"}, "method": {"name": "r²SCAN", "program": "dft", "known_error": "In our tests its isomer shifts missed 7 measured ones by 0.12 mm/s on average, of a range of 2.5, but none was in an alloy."}, "notes": ["The parameters are for atoms at rest. They are calculated with harder PAW data than usual. Velocities are for the γ ray of 73 keV.", "The isomer shift is against Ir metal, from the density at the nucleus by a straight line that is fitted to the measured shifts of 7 sites. So few sites make the known error itself unsure, and five of them are complex ions, which we calculated in salts of our own choice.", "The values leave out spin–orbit coupling."], "values": {"sites": {"Ir": {"isomer_shift_mm_per_s": -0.73, "quadrupole_splitting_mm_per_s": 0}}}, "structure": {"cell": {"a": 5.999}, "sites": [["Rh", "4a", 0, 0, 0], ["Ir", "4b", 0.5, 0.5, 0.5], ["Ga", "4c", 0.25, 0.25, 0.25], ["Al", "4d", 0.75, 0.75, 0.75]], "relaxed_in": "r²SCAN", "starting_structure": "a calculated one from the Alexandria database"}, "ground_state": {"method": "r²SCAN", "program": "dft", "energy_above_hull_meV_per_atom": 41, "magnetic_order": "none"}, "notes_on_the_results": {"notes": ["By Löwdin's projections, Ir's d orbitals hold 8.21 electrons. These counts move charge from anions to cations, so they compare only between sites with like neighbours, and to about 0.03 electron."]}, "run_times": {"this_property": ["r²SCAN single point with electric field gradients, 2 runs (4 atoms, 800 eV cutoff): 32 s (19×19×19 k-mesh) and 72 s (26×26×26 k-mesh) on 4 vCPUs (AMD EPYC).", "r²SCAN single point (4 atoms, 16×16×16 k-mesh): 9 s on 4 vCPUs (AMD EPYC).", "Together these used 7.5 vCPU-minutes."]}}